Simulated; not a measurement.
{"formula": "HfRhAs", "space_group": "Pnma", "property": "band gap", "method": {"name": "HSE06, without phonons or spin–orbit coupling, but for the values that name the coupling", "program": "dft", "known_error": "In our tests HSE06 closed several narrow gaps, of up to 0.3 eV, and an optical one of 0.75 eV. A zero can also be false where the real crystal has a lower symmetry."}, "caution": "The crystal's structure or ground state is in some doubt; see the notes after the results.", "values": {"band_gap_eV": 0.0, "band_gap_with_spin_orbit_eV": 0.0}, "structure": {"cell": {"a": 6.578, "b": 3.901, "c": 7.565}, "sites": [["Hf", "4c", 0.03, 0.25, 0.185], ["Rh", "4c", 0.1421, 0.25, 0.5646], ["As", "4c", 0.2527, 0.25, 0.8787]], "relaxed_in": "r²SCAN", "starting_structure": "a calculated one from the Open Quantum Materials Database"}, "ground_state": {"method": "r²SCAN", "program": "dft", "energy_above_hull_meV_per_atom": 17, "band_gap_eV": 0.0, "band_gap_with_spin_orbit_eV": 0.0, "magnetic_order": "none"}, "notes_on_the_results": {"notes": ["The valence and conduction bands overlap, by at least 0.21 eV.", "When HSE06 is made self-consistent with spin–orbit coupling, any gap is still under 0.05 eV.", "The remaining notes are on the crystal's structure and ground state.", "The crystal lies 17 meV per atom above another structure of this formula, one from Alexandria in space group F-43m.", "The ground state's bands, in r²SCAN, touch or overlap only slightly, and that functional can close a real gap."]}, "run_times": {"this_property": ["HSE06 single point with band energies (12 atoms, 72 k-points, bands at 6 k-points): 43 s on 16 vCPUs (AMD EPYC).", "HSE06+SOC single point with band energies (12 atoms, 72 k-points, bands at 2 k-points): 3.9 min on 32 vCPUs (AMD EPYC).", "Together these used 2.2 vCPU-hours."]}}